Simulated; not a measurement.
{"material": "amorphous SiO₂/largely crystalline HfO₂ with an oxide layer of 75% Ga and 25% Sm", "family": "dipole layers between amorphous silica and largely crystalline hafnia", "design": {"dopant": "Ga", "codopant": "Sm", "share": 25}, "added_cations_1e14_per_cm2": {"Ga": 5.44, "Sm": 1.81}, "method": "Learned potentials made this structure. NEP89 quenched the two films, and PET-MAD relaxed them, and then, with every mass set to 25 u, melted the middle of the stack at 5000 K, held it at 3200 K for 4.5 ps, cooled it to 1400 K in 9 ps and then to 100 K, and relaxed it. r²SCAN in our DFT code at 500 eV (PAW, Γ point, dipole correction) then relaxed it for up to 12 steps, towards 0.12 eV/Å. Atoms tagged 0 stayed where the potentials put them, and those tagged 2 moved as one body. The undoped stacks' and crystalline oxides' values were calculated beforehand in our DFT code, with the same PAW files. A threshold shift is the vacuum step of a blank, which is the same stack with a layer of HfO₂, less this stack's. The learned potential is poor for open 4f shells, so it melted Y in place of Sm, and only the DFT relaxation tells the two apart. There Sm is trivalent, with its 4f electrons held in the core, so their levels are left out of the gap.", "check_against_measurements": "This method missed its check: for six elements, differences between mean shifts were 0.32 V off, where 0.25 was allowed and predicting no change gives 0.44. That supports a large change's direction, and not its size. The other quantities are unchecked. No measured shift was compared for Ga. No measured shift was compared for Sm.", "limits": "There is no silicon channel, gate metal or fixed charge, and the layer was put at the interface by hand. The potentials have no explicit long-range electrostatics. PET-MAD's energies favour large dipoles more than r²SCAN's do, so it probably exaggerates differences between layers. The slab's free faces can set its gap. The melt's height is fixed by an assumed volume for each oxide, which the added thickness mostly repeats.", "note": "This is one small glass. Its step scatters from glass to glass by 0.6 to 1.2 V, depending on the layer, so only the mean of many is a prediction. A state's shares are as our DFT code divides it among the atoms, and another division would give other shares.", "caution": "Some of these results are doubtful; see the notes after them.", "zero_of_the_shifts": "The blank only adds HfO₂ to HfO₂, which should shift nothing, yet its vacuum step lies 0.26 ± 0.05 V from that of the stack with no layer, for an unknown cause. So the zero of these shifts is unsure by about that much, and those from the blank were mostly more negative than the measured ones. This layer's mean shift is negative from the blank and positive from the stack with no layer, so the calculation doesn't show which way it moves a threshold.", "threshold_shift_of_all_cells_V": {"mean": -0.118, "standard_error": 0.086, "cells": 127, "mean_from_the_stack_with_no_layer": 0.145}, "r2SCAN": {"vacuum_step_hafnia_less_silica_eV": -1.712, "slab_gap_eV": 3.665, "highest_filled_state_shares": {"Si": 0.0, "O": 0.95, "Hf": 0.01, "Ga": 0.04, "Sm": 0.0}, "lowest_empty_state_shares": {"Si": 0.02, "O": 0.53, "Hf": 0.09, "Ga": 0.34, "Sm": 0.02}, "threshold_shift_V": 0.169, "largest_force_left_eV_per_angstrom": 0.187, "dopants": {"Ga": {"effective_coordination_number": 4.06, "oxygen_bond_angstrom": 1.878, "share_of_its_oxygens_on_Si": 0.19, "share_of_its_oxygens_on_Hf": 0.81}, "Sm": {"effective_coordination_number": 5.64, "oxygen_bond_angstrom": 2.331, "share_of_its_oxygens_on_Si": 0.23, "share_of_its_oxygens_on_Hf": 0.69}}, "Si_O_Si_bridges": 45, "oxygens_on_one_Si": 6, "O_O_bonds": 0}, "structure_from_the_learned_potentials": {"cell_angstrom": [10.5, 10.5, 29.0], "elements": "Si O Si Si Si O O O O Si O O Si O O O O O Si O O Si O O Si Si O Si O Si O O O O Si O O Si O Si O O O Si Si O Si Si Si O Si O O O Si O O O O O O O O Si O O O O O Si O O Hf O Hf O O O O O O Hf O O O Hf Hf O Hf O O Hf Hf Hf O O Hf O Hf O O Hf Hf Hf O Hf O O O Hf O O Hf Hf Hf O O O O O O Hf O O Hf O O O O O O O O O O Hf O O Hf Hf O O O O O O Ga O Ga Ga Sm Ga O O O Ga O O O O O Ga Sm O", "tags": "00001001110001000001110011011001110110111000011011000011100110111100100022121212221221212222211121112112212222112212212112211122222111111211111111111111111111111111", "positions_angstrom": [[8.664, 9.329, 6.438], [10.185, 8.838, 6.377], [7.684, 6.596, 6.291], [7.259, 2.282, 8.717], [7.427, 7.832, 11.906], [2.057, 10.131, 6.359], [5.978, 1.662, 7.923], [1.92, 3.824, 12.562], [4.201, 7.65, 12.128], [2.807, 2.37, 9.285], [9.453, 3.037, 5.444], [3.985, 9.291, 7.834], [4.941, 5.082, 6.464], [10.406, 0.37, 9.608], [10.035, 4.465, 7.693], [1.264, 8.725, 8.423], [8.048, 9.364, 7.958], [1.68, 3.224, 8.49], [7.469, 8.053, 8.757], [3.886, 10.295, 12.547], [3.489, 7.397, 9.658], [2.579, 0.577, 11.777], [6.226, 5.941, 5.948], [8.746, 0.332, 5.827], [5.181, 4.408, 9.43], [3.632, 6.558, 11.045], [8.416, 2.32, 7.601], [9.316, 1.029, 10.664], [4.163, 3.185, 9.416], [5.539, 1.998, 6.377], [4.389, 0.881, 6.107], [6.065, 4.069, 14.695], [2.189, 6.18, 11.66], [9.792, 2.435, 11.354], [3.386, 0.126, 7.148], [2.608, 1.862, 10.818], [0.684, 4.837, 10.159], [2.026, 5.938, 6.311], [8.784, 8.049, 12.76], [4.847, 9.129, 11.895], [6.683, 3.704, 9.377], [6.88, 1.986, 5.454], [7.811, 8.13, 5.69], [4.512, 8.522, 9.135], [0.859, 4.606, 8.607], [9.234, 10.459, 11.89], [9.529, 3.413, 12.633], [1.22, 8.806, 6.801], [1.132, 4.926, 11.725], [4.706, 5.356, 10.692], [9.922, 4.499, 6.064], [8.8, 5.603, 5.669], [1.813, 5.718, 7.912], [5.887, 7.891, 8.617], [9.971, 9.002, 12.212], [10.07, 4.937, 12.33], [7.898, 1.369, 9.919], [4.932, 5.23, 8.068], [3.539, 5.602, 5.846], [2.043, 9.899, 10.789], [1.859, 0.993, 13.178], [0.9, 5.006, 5.548], [4.867, 9.547, 10.331], [0.805, 9.484, 9.798], [7.774, 8.063, 10.33], [6.98, 6.338, 12.248], [4.967, 3.49, 6.153], [1.839, 7.519, 6.058], [10.462, 8.468, 10.733], [8.409, 1.913, 6.03], [7.998, 6.759, 7.905], [3.024, 1.074, 8.392], [6.177, 5.254, 22.03], [7.289, 3.504, 21.74], [9.808, 0.065, 19.477], [10.01, 0.002, 21.542], [0.696, 5.04, 19.854], [7.62, 1.755, 23.554], [8.958, 5.184, 15.107], [4.811, 1.751, 23.506], [10.009, 3.497, 21.538], [3.513, 0.001, 23.129], [6.246, 6.69, 17.804], [2.041, 0.0, 21.737], [7.29, 0.006, 21.74], [9.576, 3.517, 19.451], [0.925, 1.751, 22.019], [5.91, 1.29, 15.253], [0.927, 8.751, 22.022], [2.369, 8.752, 23.551], [2.368, 1.754, 23.545], [8.765, 3.501, 23.127], [0.927, 5.25, 22.02], [4.655, 3.665, 19.329], [2.876, 3.125, 18.43], [3.888, 8.092, 18.051], [6.178, 8.755, 22.028], [0.988, 2.185, 15.89], [4.983, 6.92, 19.412], [5.947, 5.16, 19.923], [4.761, 0.004, 21.546], [1.969, 8.949, 18.023], [9.905, 7.209, 19.416], [8.764, 0.004, 23.129], [7.622, 5.252, 23.556], [9.876, 3.562, 15.951], [10.063, 1.752, 23.498], [4.811, 5.253, 23.504], [2.039, 7.001, 21.738], [6.175, 1.754, 22.029], [0.33, 3.349, 17.91], [0.454, 10.458, 17.814], [3.514, 7.0, 23.13], [3.511, 3.501, 23.129], [4.833, 10.449, 19.378], [10.008, 7.0, 21.538], [4.811, 8.751, 23.501], [1.287, 8.348, 16.098], [2.368, 5.251, 23.55], [5.653, 0.114, 17.574], [0.598, 1.753, 19.882], [8.767, 7.002, 23.13], [7.621, 8.758, 23.555], [2.942, 0.108, 18.929], [1.804, 4.948, 18.187], [0.868, 8.836, 19.866], [4.76, 7.002, 21.545], [10.063, 5.249, 23.495], [4.76, 3.502, 21.546], [2.04, 3.503, 21.733], [10.063, 8.747, 23.498], [6.472, 6.859, 15.063], [8.335, 3.943, 17.642], [5.766, 8.746, 19.944], [5.627, 1.814, 19.76], [4.985, 7.295, 16.213], [5.388, 3.472, 17.455], [7.289, 7.005, 21.745], [1.691, 1.603, 17.663], [7.353, 5.486, 14.013], [8.803, 8.84, 19.41], [9.195, 6.939, 17.393], [3.901, 5.686, 16.162], [10.331, 2.966, 13.967], [6.371, 9.003, 12.394], [3.364, 2.857, 15.036], [4.519, 3.982, 15.77], [7.922, 3.421, 13.035], [7.834, 5.72, 17.892], [1.808, 2.698, 14.064], [2.209, 9.603, 14.506], [7.02, 2.462, 14.42], [1.179, 6.991, 18.224], [3.532, 5.481, 19.164], [8.336, 2.222, 15.7], [0.237, 6.865, 16.386], [8.701, 5.51, 19.576], [4.346, 8.968, 15.241], [0.63, 8.989, 13.284], [2.815, 0.254, 16.405], [8.572, 1.654, 19.089], [4.672, 0.164, 15.978], [7.018, 1.962, 17.447], [0.898, 5.172, 16.3]]}, "structure_after_r2SCAN": {"cell_angstrom": [10.5, 10.5, 29.0], "elements": "Si O Si Si Si O O O O Si O O Si O O O O O Si O O Si O O Si Si O Si O Si O O O O Si O O Si O Si O O O Si Si O Si Si Si O Si O O O Si O O O O O O O O Si O O O O O Si O O Hf O Hf O O O O O O Hf O O O Hf Hf O Hf O O Hf Hf Hf O O Hf O Hf O O Hf Hf Hf O Hf O O O Hf O O Hf Hf Hf O O O O O O Hf O O Hf O O O O O O O O O O Hf O O Hf Hf O O O O O O Ga O Ga Ga Sm Ga O O O Ga O O O O O Ga Sm O", "tags": "00001001110001000001110011011001110110111000011011000011100110111100100022121212221221212222211121112112212222112212212112211122222111111211111111111111111111111111", "positions_angstrom": [[8.664, 9.329, 6.438], [10.185, 8.838, 6.377], [7.684, 6.596, 6.291], [7.259, 2.282, 8.717], [7.36, 7.84, 11.89], [2.057, 10.131, 6.359], [5.978, 1.662, 7.923], [1.928, 3.818, 12.519], [4.181, 7.676, 12.125], [2.809, 2.372, 9.279], [9.453, 3.037, 5.444], [3.985, 9.291, 7.834], [4.941, 5.082, 6.464], [10.391, 0.363, 9.589], [10.035, 4.465, 7.693], [1.264, 8.725, 8.423], [8.048, 9.364, 7.958], [1.68, 3.224, 8.49], [7.469, 8.053, 8.757], [3.865, 10.328, 12.512], [3.485, 7.402, 9.654], [2.541, 0.576, 11.755], [6.226, 5.941, 5.948], [8.746, 0.332, 5.827], [5.181, 4.409, 9.428], [3.638, 6.567, 11.04], [8.416, 2.32, 7.601], [9.305, 1.018, 10.644], [4.164, 3.185, 9.436], [5.539, 1.998, 6.377], [4.389, 0.881, 6.107], [6.207, 4.153, 14.702], [2.199, 6.19, 11.656], [9.806, 2.416, 11.33], [3.386, 0.126, 7.148], [2.575, 1.855, 10.799], [0.685, 4.856, 10.15], [2.026, 5.938, 6.311], [8.722, 8.015, 12.742], [4.822, 9.156, 11.887], [6.684, 3.704, 9.37], [6.88, 1.986, 5.454], [7.811, 8.13, 5.69], [4.512, 8.522, 9.135], [0.859, 4.606, 8.607], [9.186, 10.434, 11.855], [9.572, 3.423, 12.585], [1.22, 8.806, 6.801], [1.15, 4.938, 11.706], [4.71, 5.369, 10.687], [9.922, 4.499, 6.064], [8.8, 5.603, 5.669], [1.813, 5.718, 7.912], [5.887, 7.891, 8.617], [9.898, 8.966, 12.153], [10.088, 4.956, 12.296], [7.882, 1.368, 9.922], [4.932, 5.23, 8.068], [3.539, 5.602, 5.846], [2.007, 9.88, 10.789], [1.799, 0.974, 13.144], [0.9, 5.006, 5.548], [4.858, 9.555, 10.322], [0.779, 9.473, 9.786], [7.749, 8.067, 10.332], [6.896, 6.35, 12.239], [4.967, 3.49, 6.153], [1.839, 7.519, 6.058], [10.401, 8.448, 10.676], [8.409, 1.913, 6.03], [7.998, 6.759, 7.905], [3.024, 1.074, 8.392], [6.036, 5.237, 21.948], [7.148, 3.487, 21.657], [9.726, 0.027, 19.385], [9.87, -0.015, 21.46], [0.56, 4.982, 19.803], [7.479, 1.738, 23.471], [9.208, 5.451, 15.038], [4.67, 1.734, 23.423], [9.868, 3.48, 21.455], [3.372, -0.016, 23.046], [6.176, 6.704, 17.756], [1.9, -0.016, 21.654], [7.15, -0.011, 21.658], [9.469, 3.5, 19.38], [0.785, 1.734, 21.936], [5.98, 1.279, 15.142], [0.786, 8.734, 21.939], [2.228, 8.735, 23.469], [2.227, 1.737, 23.462], [8.624, 3.484, 23.044], [0.786, 5.233, 21.938], [4.569, 3.651, 19.236], [2.797, 3.083, 18.399], [3.785, 8.051, 17.918], [6.037, 8.738, 21.946], [1.091, 2.275, 15.832], [4.866, 6.916, 19.313], [5.837, 5.159, 19.841], [4.62, -0.013, 21.463], [1.823, 8.828, 17.927], [9.809, 7.185, 19.336], [8.624, -0.013, 23.046], [7.481, 5.235, 23.473], [9.948, 3.569, 15.889], [9.922, 1.735, 23.416], [4.671, 5.236, 23.422], [1.899, 6.984, 21.655], [6.034, 1.738, 21.947], [0.249, 3.28, 17.849], [0.376, 10.424, 17.707], [3.373, 6.983, 23.047], [3.37, 3.484, 23.046], [4.71, 10.434, 19.278], [9.867, 6.983, 21.456], [4.67, 8.734, 23.419], [1.081, 8.198, 16.047], [2.227, 5.234, 23.468], [5.522, 0.101, 17.474], [0.527, 1.705, 19.807], [8.626, 6.985, 23.047], [7.48, 8.741, 23.473], [2.823, 0.044, 18.84], [1.695, 4.93, 18.171], [0.735, 8.85, 19.795], [4.619, 6.985, 21.463], [9.922, 5.232, 23.412], [4.619, 3.485, 21.464], [1.899, 3.486, 21.651], [9.922, 8.73, 23.415], [6.625, 6.911, 15.056], [8.302, 3.977, 17.538], [5.628, 8.74, 19.861], [5.51, 1.795, 19.671], [5.042, 7.35, 16.107], [5.306, 3.522, 17.367], [7.148, 6.988, 21.663], [1.646, 1.55, 17.648], [7.476, 5.569, 13.972], [8.703, 8.821, 19.313], [9.126, 6.868, 17.366], [3.994, 5.771, 15.856], [10.368, 2.994, 13.924], [6.343, 9.029, 12.393], [3.521, 2.842, 14.826], [4.557, 4.039, 15.632], [7.978, 3.491, 13.001], [7.729, 5.703, 17.876], [1.871, 2.685, 14.023], [2.161, 9.505, 14.465], [7.058, 2.513, 14.345], [1.133, 6.944, 18.299], [3.449, 5.457, 19.049], [8.395, 2.278, 15.594], [-0.066, 6.701, 16.06], [8.581, 5.482, 19.548], [4.396, 8.998, 15.129], [0.558, 8.905, 13.206], [2.79, 0.288, 16.302], [8.5, 1.65, 19.054], [4.632, 0.228, 15.834], [6.966, 1.946, 17.344], [0.932, 5.156, 16.288]]}, "notes_on_the_results": {"known_limit": "Where our DFT code holds a lanthanide's 4f shell in the core, it uses pslibrary's PAW files with an added f projector. That projector was set by agreement with VASP, so a repeat in VASP isn't wholly independent. "}, "run_times": ["melt and quench of 2 cells with the learned potential PET-MAD, 64 runs (164 atoms): 2,119 to 5,181 s each on 4 vCPUs (AMD EPYC, Intel Xeon).", "r²SCAN relaxation in our DFT code, 128 runs (164 atoms): 123 to 855 s each on 16 vCPUs (AMD EPYC, Intel Xeon).", "HSE06 single point in our DFT code, 4 runs (164 atoms): 440 to 937 s each on 16 vCPUs (AMD EPYC, Intel Xeon)."]}